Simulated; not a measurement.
{"formula": "Rb2SrZn3F12", "space_group": "R-3m", "property": "Bader charges", "method": {"name": "r²SCAN, with Bader's analysis of the density", "program": "our DFT code", "known_error": "In our tests on over 100 crystals, our DFT code's and VASP's mean charges of an element differed by 0.01 e in the median, and by about 0.3 e at most, in perchlorates, where our DFT code's match a calculation with all the electrons."}, "notes": ["A Bader charge is not an oxidation state: in a salt it's usually smaller, and in an alloy it also counts how the atoms share the space.", "Our own script averages the atoms' charges, and gives any maximum of the density on a bond between two like atoms of a non-metal or metalloid to those atoms.", "Electrons between the atoms, as in an electride, count as an atom's unless the density has a maximum there.", "The remaining notes are on the crystal's structure and ground state.", "Without a U, r²SCAN can turn an insulating oxide or halide with moments into a metal.", "r²SCAN can give a metal moments that are too large, or that the real one lacks, and can choose the wrong order."], "caution": "The crystal's structure or ground state is in some doubt; see the notes after the results.", "structure": {"cell": {"a": 7.513, "c": 16.692}, "sites": [["Rb", "6c", 0, 0, 0.3917], ["Sr", "3a", 0, 0, 0], ["Zn", "9d", 0.5, 0, 0.5], ["F", "18h", 0.1258, 0.8742, 0.1491], ["F", "18h", 0.1528, 0.8472, 0.7211]], "relaxed_in": "r²SCAN", "starting_structure": "a calculated one from the Alexandria database"}, "values": {"mean_charges_e": {"Rb": 0.93, "Sr": 1.75, "Zn": 1.68, "F": -0.72}, "mean_basin_volumes_Å3": {"Rb": 27.0, "Sr": 16.3, "Zn": 7.5, "F": 14.9}}, "ground_state": {"method": "r²SCAN", "program": "our DFT code", "energy_above_hull_meV_per_atom": 19, "magnetic_order": "ferromagnetic", "kind_of_order_is_decided_in_this_method": false}, "notes_on_the_results": {"notes": ["The remaining notes are on the crystal's structure and ground state.", "The magnetic order is undecided, since the lowest states are too close to rank with confidence.", "The ground state's Fermi level lies about 0.3 eV below a gap of about 5.9 eV, with 2 holes between them for every 18 atoms."]}, "run_times": {"this_property": ["Our DFT code, r²SCAN single point with Bader charges (18 atoms, 400 k-points, spin-polarised): 48 s on 16 vCPUs (Intel Xeon)."]}}